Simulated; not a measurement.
{"formula": "K2UBr5", "space_group": "Pnma", "property": "dielectric response", "method": {"name": "r²SCAN+U (U = 1 eV on uranium) finite displacements for the vibrations and the Born charges, by forces and Berry phases, and PBEsol+U (U = 4 eV on uranium) perturbation theory for the electronic permittivity, at 0 K, in its magnetic order", "program": "dft", "known_error": "In our tests on magnetic insulators, nearly all with a U, PBEsol's electronic permittivity on its own structures was typically 17% above the measured one (17 crystals, whose mean errors ran from 5 to 40%), and in CrN, where it stood in as it does here, both permittivities were about 35% above those of one measured film."}, "notes": ["The indices and the reflectance, at normal incidence, hold well below the gap and above the vibrations, and the polarisability is by Clausius and Mossotti's relation. A single permittivity is a mean over directions, and the single index and the reflectance follow from the mean electronic permittivity. The principal indices are listed lowest first, and the birefringence is their spread.", "Tensors have x along a and y in the plane of a and b, and a Born tensor is that of the atom at its site's listed position, with a row for each direction of the field. An element's sites are numbered in the structure's order.", "The listed frequencies are harmonic, at Γ and transverse, with each degenerate set given once. Stability away from Γ wasn't calculated.", "The values leave out spin–orbit coupling.", "The remaining notes are on the crystal's structure and ground state.", "The ground state's moments on uranium are the spins alone, without the orbital moments that spin–orbit coupling brings. The real moments on uranium, and their order, may be quite different, or they may vanish.", "In our tests on UO₂, CeO₂ and CeF₃, the gap in r²SCAN+U was about 1 to 3 eV too narrow (against the measured gaps in Chen and Kaltsoyannis, J. Phys. Chem. C 126, 11426, 2022; Lukens et al., Chemical Science, 2023; and Itoh et al., Journal of Luminescence, 2009).", "With spin–orbit coupling a gap in r²SCAN+U is usually too narrow, so it needn't be nearer the real one than the gap without.", "r²SCAN+U can choose the wrong magnetic order, or give one to a crystal that really has none."], "caution": "The crystal's structure or ground state is in some doubt; see the notes after the results.", "values": {"static_permittivity": 7.64, "electronic_permittivity": 3.49, "ionic_permittivity": 4.15, "refractive_index": 1.87, "principal_refractive_indices": [1.845, 1.863, 1.896], "birefringence": 0.051, "reflectance_below_the_gap": 0.092, "electronic_polarisability_Å3_per_formula_unit": 28.5, "static_permittivity_tensor": [[7.57, 0, 0], [0, 7.8, 0], [0, 0, 7.55]], "electronic_permittivity_tensor": [[3.4, 0, 0], [0, 3.59, 0], [0, 0, 3.47]], "born_charges_e": [{"site": "K", "mean": 1.24, "tensor": [[1.27, 0.03, -0.09], [-0.01, 1.2, -0.05], [0, -0.14, 1.24]]}, {"site": "U", "mean": 3.63, "tensor": [[3.32, 0, -0.22], [0, 4.08, 0], [-0.3, 0, 3.48]]}, {"site": "Br1", "mean": -1.21, "tensor": [[-0.93, 0, -0.06], [0, -0.98, 0], [-0.05, 0, -1.72]]}, {"site": "Br2", "mean": -1.2, "tensor": [[-1.46, 0, 0.48], [0, -0.94, 0], [0.45, 0, -1.22]]}, {"site": "Br3", "mean": -1.2, "tensor": [[-1.78, 0, -0.25], [0, -0.88, 0], [-0.36, 0, -0.94]]}, {"site": "Br4", "mean": -1.24, "tensor": [[-0.84, -0.03, -0.25], [-0.05, -1.84, 0.28], [-0.27, 0.27, -1.04]]}], "infrared_active_frequencies_cm-1": [28, 33, 45, 52, 54, 58, 63, 67, 67, 74, 79, 81, 81, 87, 89, 92, 95, 99, 102, 105, 105, 113, 114, 115, 117, 124, 125, 126, 130, 133, 133, 142, 153, 156, 159], "permittivity_that_each_adds": [0.05, 0.04, 0.01, 0.23, 0.05, 0.07, 0.01, 0.04, 0.0, 0.1, 0.01, 0.2, 0.01, 0.35, 0.12, 0.24, 0.06, 0.03, 0.51, 0.05, 0.0, 0.04, 0.23, 0.04, 0.9, 0.05, 0.25, 0.04, 0.23, 0.12, 0.02, 0.07, 0.01, 0.0, 0.0], "other_optical_frequencies_cm-1": [29, 32, 37, 40, 40, 42, 46, 52, 52, 54, 55, 56, 60, 62, 66, 66, 67, 70, 71, 71, 71, 74, 76, 76, 81, 81, 82, 87, 91, 93, 93, 97, 98, 101, 103, 104, 105, 105, 108, 111, 112, 114, 118, 118, 123, 124, 124, 125, 126, 130, 135, 137, 139, 140, 140, 144, 144, 150], "highest_polar_longitudinal_frequency_cm-1": 165}, "structure": {"cell": {"a": 13.426, "b": 9.245, "c": 8.486}, "sites": [["K", "8d", 0.1715, 0.0042, 0.0525], ["U", "4c", 0.0044, 0.25, 0.5749], ["Br", "4c", 0.006, 0.25, 0.9315], ["Br", "4c", 0.182, 0.25, 0.3681], ["Br", "4c", 0.2908, 0.25, 0.8333], ["Br", "8d", 0.0802, 0.5441, 0.6685]], "relaxed_in": "r²SCAN+U (U = 1 eV on uranium)", "starting_structure": "a calculated one from the Materials Project"}, "ground_state": {"method": "r²SCAN+U", "program": "dft", "energy_above_hull_meV_per_atom": 0, "magnetic_order": "ferromagnetic", "kind_of_order_is_decided_in_this_method": false}, "notes_on_the_results": {"notes": ["Perturbation theory here doesn't take r²SCAN with spin, so the electronic permittivity is PBEsol+U's, on the same structure. HSE06 gave no electronic permittivity. The electrons, or their response, did not reach self-consistency. So PBEsol stood in for HSE06, with a U of 4 eV on uranium. In our tests PBEsol+U's value was 8 to 34% above HSE06's in seven magnets, and 81% in one with a narrow gap, so it doesn't compare well with another crystal's in HSE06.", "Of the 4.15 that the ions add to the mean permittivity, 0.90 comes from the vibration at 117 cm⁻¹ (kinetic energy 43% K, 42% Br and 15% U), 0.51 from that at 102 cm⁻¹ (58% K and 40% Br) and 0.35 from that at 87 cm⁻¹ (59% K and 39% Br). The lowest vibration that adds 0.1 or more is at 52 cm⁻¹ (80% Br and 16% K), and adds 0.23. The polar vibrations' mean frequency, weighted by what each adds and taken over inverse squares, is 93 cm⁻¹. That leaves out those under 52 cm⁻¹, which together add only 0.10.", "The lowest optical vibration's kinetic energy is 53% Br and 45% U, and the highest one's 62% Br and 33% U.", "The structure's symmetry forbids piezoelectricity.", "A comparison in PBEsol, with a U of 4 eV on uranium, on the crystal relaxed again, gave no result. The electrons, or their response, did not reach self-consistency. That relaxation, and any run in PBEsol with phonons or Berry phases, count in this record's times, but not in its values.", "The remaining notes are on the crystal's structure and ground state.", "The magnetic order is undecided, since the lowest states are too close to rank with confidence.", "The ground state's band edges weren't searched for again with spin–orbit coupling, so its gap with that may be too wide."]}, "run_times": {"this_property": ["r²SCAN+U finite-difference Γ-point phonons with their ground state (32 atoms, 18 k-points, spin-polarised): 80 min on 16 vCPUs (AMD EPYC).", "r²SCAN+U single point with Berry-phase polarisation, 29 runs (32 atoms, 48 k-points, spin-polarised): 6.3 to 19 min each on 16 vCPUs, summing to 6.0 h.", "HSE06 single point (32 atoms, 8 k-points, spin-polarised): 35 min on 16 vCPUs (AMD EPYC).", "HSE06 DFPT permittivity and Born charges with their ground state, stopped by an error, 2 runs (32 atoms, 8 k-points, spin-polarised): 4.5 to 5.5 h each on 32 vCPUs (Intel Xeon).", "PBEsol+U single point, with its SCF unconverged (32 atoms, 12 k-points, spin-polarised): 6.3 min on 4 vCPUs (AMD EPYC).", "PBEsol+U single point, 3 runs (32 atoms, spin-polarised): from 33 s (36 k-points) to 2.9 min (12 k-points) on 16 vCPUs (AMD EPYC), summing to 4.2 min.", "PBEsol+U single point (32 atoms, 12 k-points, spin-polarised): 92 s on 4 vCPUs (AMD EPYC).", "PBEsol+U search for the lowest filling of the orbitals (32 atoms, 4 k-points, spin-polarised, light settings): 9.7 min on 4 vCPUs (AMD EPYC).", "PBEsol+U single point with band energies, 5 runs (32 atoms, 36 k-points, spin-polarised): from 58 s (bands at 7 k-points) to 11 min (bands at 76 k-points) on 16 vCPUs, summing to 18 min.", "PBEsol+U DFPT permittivity and Born charges with their ground state (32 atoms, 12 k-points, 48-point k-mesh for the field's response in a reduced basis, spin-polarised): 6.8 min on 16 vCPUs (AMD EPYC).", "PBEsol+U relaxation (32 atoms, 12 k-points, spin-polarised, 5 steps): 1.9 min on 16 vCPUs (AMD EPYC).", "PBEsol+U DFPT Γ-point phonons, permittivity and Born charges with their ground state, with its SCF unconverged, 2 runs (32 atoms, 18 k-points, spin-polarised): 36 to 58 min each on 16 vCPUs.", "Together these used 481 vCPU-hours."]}}